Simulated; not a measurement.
{"formula": "AuAsF6", "space_group": "C2/c", "property": "effective masses", "method": {"name": "r²SCAN without spin–orbit coupling or phonons, as the bare bands' conductivity masses, averaged over each edge's carriers at 300 K", "program": "The DFT code and BoltzTraP2 26.3.1", "known_error": "We have no test on bands as narrow as its holes', whose masses depend strongly on the functional, and whose real carriers often hop as small polarons, while in our tests the electrons' masses of 12 semiconductors were 8% off HSE06's."}, "notes": ["A carrier's mass is the harmonic mean over directions.", "The distance to the next band is the least at one k-point, among the states within 0.1 eV of the edge.", "Spin–orbit coupling on its heavy atoms can change the masses markedly.", "Coordinates of k are in the reciprocal axes of the conventional cell.", "The remaining notes are on the crystal's structure and ground state.", "In our tests on compounds of Rh, Ir, Pd, Pt or Au with oxygen or a halogen, the gap in r²SCAN was typically 30 to 50% narrower than HSE06's, which may itself be too wide.", "With spin–orbit coupling a gap in r²SCAN is usually too narrow, so it needn't be nearer the real one than the gap without."], "caution": "The crystal's structure or ground state is in some doubt; see the notes after the results.", "values": {"electron_mass_mₑ": 0.8, "electron_masses_by_direction_mₑ": {"at 7° from [10−1]": 0.55, "at 8° from [101]": 0.98, "along b": 1.1}, "electron_density_of_states_mass_mₑ": 0.83, "effective_density_of_conduction_states_at_300_K_per_cm3": 1.9e+19, "conduction_bottom_at": "Γ", "distance_to_the_next_conduction_band_eV": 1.21, "hole_mass_mₑ": 15, "hole_masses_by_direction_mₑ": {"along b": 11, "at 11° from [10−1]": 12, "at 12° from [101]": 31}, "hole_density_of_states_mass_mₑ": 16, "effective_density_of_valence_states_at_300_K_per_cm3": 1.6e+21, "valence_top_at": "near k = (0, 0.47, 0)", "distance_to_the_next_valence_band_eV": 0.0}, "structure": {"cell": {"a": 9.859, "b": 4.762, "c": 10.036, "beta": 84.1}, "sites": [["Au", "4e", 0, 0.0142, 0.25], ["As", "4c", 0.25, 0.25, 0], ["F", "8f", 0.1285, 0.4277, 0.9226], ["F", "8f", 0.2149, 0.4535, 0.141], ["F", "8f", 0.1227, 0.0015, 0.564]], "relaxed_in": "r²SCAN", "starting_structure": "a calculated one from the Alexandria database"}, "ground_state": {"method": "r²SCAN", "program": "dft", "energy_above_hull_meV_per_atom": 52, "magnetic_order": "none"}, "notes_on_the_results": {"notes": ["The remaining notes are on the crystal's structure and ground state.", "The crystal's relaxation moved far from the starting structure."]}, "run_times": {"this_property": ["r²SCAN single point with band energies, 5 runs (16 atoms, 50 k-points): from 9 s (bands at 73 k-points) to 20 s (bands at 320 k-points) on 16 vCPUs (AMD EPYC), summing to 73 s.", "r²SCAN single point with band energies (16 atoms, 50 k-points, bands at 1 k-point): 7 s on 4 vCPUs (AMD EPYC).", "BoltzTraP2, band interpolation and Boltzmann transport (16 atoms, 3 bands, 544 irreducible k-points): 6 s on 4 vCPUs (AMD EPYC).", "Together these used 20 vCPU-minutes."]}}